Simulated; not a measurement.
{"formula": "Cs2TlCuF6", "space_group": "Fm-3m", "property": "refractive index and optical absorption", "method": {"name": "r²SCAN by independent particles, moved to HSE06's gap, without excitons, local fields, phonons or spin–orbit coupling", "program": "dft", "known_error": "We have no test on magnets, and in our tests on 54 other crystals with direct gaps over 1.2 eV, it missed the refractive index measured below the gap by 3% on average."}, "notes": ["The onsets share the error of HSE06's gap. In our tests on 44 magnetic insulators of 3d metals, HSE06 missed the measured gap, mostly an edge of absorption, by 0.7 eV on average, and was usually too wide.", "The remaining notes are on the crystal's structure and ground state.", "r²SCAN can choose the wrong magnetic order, or give one to a crystal that really has none."], "caution": "Some of these results are doubtful; see the notes after them.", "values": {"refractive_index_at_long_wavelengths": 2.15, "electronic_permittivity": 4.64, "refractive_index_at_589_nm": 3.11, "abbe_number": null, "onset_of_direct_absorption_at_1_per_μm_eV": 1.71, "onset_above_band_gap_eV": 0.01, "onset_of_direct_absorption_at_10_per_μm_eV": 1.84, "direct_absorption_at_589_nm_per_μm": 16, "efficiency_of_an_ideal_solar_cell_0.5_μm_thick_by_direct_absorption_percent": 28.6}, "structure": {"cell": {"a": 9.024}, "sites": [["Cs", "8c", 0.25, 0.25, 0.25], ["Tl", "4a", 0, 0, 0], ["Cu", "4b", 0.5, 0.5, 0.5], ["F", "24e", 0.2871, 0, 0]], "relaxed_in": "r²SCAN", "starting_structure": "a calculated one from the Open Quantum Materials Database"}, "ground_state": {"method": "r²SCAN", "program": "dft", "energy_above_hull_meV_per_atom": 26, "magnetic_order": "antiferromagnetic"}, "notes_on_the_results": {"notes": ["Every transition is moved up by 0.92 eV, which makes the least direct gap 1.71 eV, as in HSE06. That is also its band gap, to within 0.02 eV.", "The transition across r²SCAN's least direct gap is weak: its Kane energy 2|p|²/m is 0.54 eV, as a mean over polarisations. No transition at that point up to 3.0 eV higher has a mean Kane energy of 1 eV.", "Some polarisation reaches 1 per μm at 1.71 eV, and at 1.97 eV all of them do, a spread of 0.26 eV.", "Up to 9 eV, the mean ε₂, smoothed by 0.1 eV, has peaks of 10 at 2.3 eV, 0.88 at 4.0 eV, 1.5 at 5.6 eV and 2.5 at 7.4 eV.", "Light of 589 nm lies above the direct gap, so the index there is the real part of a complex one, which we haven't tested and which can change fast with the wavelength. The mean index doesn't rise from 656 nm to 486, where it is 2.95 and 1.86, so it has no Abbe number.", "Sunlight (AM1.5G) offers 22.5 mA/cm² above the band gap of 1.70 eV, of which a film 500 nm thick on a mirror, with no reflection at its front, absorbs 22.2. With only the radiative loss of a perfect absorber with that gap, a film's efficiency would be 28.6%. That is as uncertain as the absorption near the edge.", "The shift exceeds the gap that it corrects, so the strength of the absorption near the edge is uncertain. Where that absorption is strong, the index is uncertain too, even at long wavelengths. In a magnet one shift for all transitions is crude, and those within an ion's own shell, which colour many such crystals, are missing. Its magnetic order, with its orbitals, has less symmetry than the given structure, and so adds to any difference between polarisations. Domains, or warmth, would average that part out. If p, d or f levels of Tl form a band edge, spin–orbit coupling mixes them, which can brighten a weak or forbidden transition, though not one that parity forbids, and can shrink the spread between polarisations.", "The order of its spins splits polarisations that the given structure makes alike, so the spread of the onsets is unsure, and the birefringence may owe something to that order.", "The remaining notes are on the crystal's structure and ground state.", "In its magnetic order, a distortion strains the crystal by up to 0.2%, which is averaged out in the structure that is given.", "Without a U, the gap in r²SCAN of a compound with moments on an open d shell can be several times too narrow."]}, "run_times": {"this_property": ["HSE06 single point with band energies (20 atoms, 25 k-points, bands at 3 k-points, spin-polarised): 50 s on 16 vCPUs (Intel Xeon).", "r²SCAN single point with independent-particle optics (20 atoms, 108 k-points, 165 bands, k·p interpolation between the k-points, spin-polarised): 33 s on 16 vCPUs (Intel Xeon).", "r²SCAN single point with independent-particle optics (20 atoms, 108 k-points, 1 k-point for the optics, 28 empty bands, spin-polarised): 28 s on 16 vCPUs (Intel Xeon).", "Together these used 30 vCPU-minutes."]}}